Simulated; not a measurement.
{"formula": "Sr2Pd4Sn3As", "space_group": "P-4m2", "property": "Mössbauer parameters", "of": {"nucleus": "119Sn"}, "method": {"name": "r²SCAN", "program": "dft", "known_error": "In our tests its isomer shifts missed 27 measured ones by 0.12 mm/s on average, and its splittings were typically a quarter off, and too large for tin(II)."}, "notes": ["The parameters are for atoms at rest. Velocities are for the γ ray of 23.87 keV. The splitting has the sign of eQVzz, for the excited level's tabulated quadrupole moment Q of −132 mb (Stone, IAEA, INDC(NDS)-0833, 2021). A site's number counts its element's sites in the structure's order.", "The isomer shift is against CaSnO₃ or SnO₂, from the density at the nucleus by a straight line that is fitted to the measured shifts of 27 sites. How well it ranks similar crystals hasn't been tested.", "Spin–orbit coupling is left out, which can move the gradients at and beside Sn. In our tests it moved some heavy elements' by next to nothing, and Bi's in Bi₂Se₃ by over half."], "structure": {"cell": {"a": 4.664, "c": 10.422}, "sites": [["Sr", "2g", 0, 0.5, 0.2548], ["Pd", "1a", 0, 0, 0], ["Pd", "1b", 0.5, 0.5, 0], ["Pd", "2g", 0, 0.5, 0.6205], ["Sn", "1c", 0.5, 0.5, 0.5], ["Sn", "2g", 0, 0.5, 0.8769], ["As", "1d", 0, 0, 0.5]], "relaxed_in": "r²SCAN", "starting_structure": "a calculated one from the Alexandria database"}, "values": {"sites": {"Sn1": {"isomer_shift_mm_per_s": 2.14, "quadrupole_splitting_mm_per_s": 1.54, "Vzz_1e21_V_per_m2": -18.6, "asymmetry": 0, "Vzz_axis": "along c"}, "Sn2": {"isomer_shift_mm_per_s": 1.83, "quadrupole_splitting_mm_per_s": -0.02}}, "mean_isomer_shift_mm_per_s": 1.93}, "ground_state": {"method": "r²SCAN", "program": "dft", "energy_above_hull_meV_per_atom": 61, "magnetic_order": "none"}, "notes_on_the_results": {"notes": ["At Sn2, a coarser mesh of k-points changes the quadrupole splitting by 0.01 mm/s.", "So its gradient, in 10²¹ V/m², isn't given as a value: Vzz = +0.22 at right angles to c and η = 0.76.", "By Löwdin's projections, Sn1's valence shell holds 1.43 s and 2.61 p electrons, of which the p orbital along the axis of Vzz holds 1.06 electrons, and the two across it 0.78 each on average; Sn2's valence shell holds 1.37 s and 2.81 p electrons, of which the p orbital along the axis of Vzz holds 0.94 electrons, and the two across it 0.94 each on average. These counts move charge from anions to cations, so they compare only between sites with like neighbours, and to about 0.03 electron. In our tests such counts followed large changes of a gradient, but not always those of about 10%. In a few test crystals an s electron was worth about +3.6 mm/s of shift, and a p electron −0.4."]}, "run_times": {"this_property": ["r²SCAN single point with electric field gradients (10 atoms, 1,800 k-points): 44 s on 16 vCPUs (AMD EPYC).", "r²SCAN single point with electric field gradients (10 atoms, 784 k-points): 46 s on 4 vCPUs (AMD EPYC).", "r²SCAN single point (10 atoms, 384 k-points): 48 s on 4 vCPUs (AMD EPYC).", "Together these used 18 vCPU-minutes."]}}